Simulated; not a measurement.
{"formula": "Cs(HF)(H2PO4)", "space_group": "Pbca", "property": "electric field gradients and quadrupole couplings", "method": {"name": "r²SCAN", "program": "dft", "known_error": "In our tests on 74 crystals, 83 quadrupole couplings of various elements lay typically 10% from the measured ones, and within 25% four times in five, though small ones can be far off."}, "notes": ["The gradients are for atoms at rest. Vzz is the tensor's principal value of largest size. A coupling is the size of eQVzz/h, for the isotope's tabulated quadrupole moment Q (Stone, IAEA, INDC(NDS)-0833, 2021). A site's number counts its element's sites in the structure's order.", "Our tests had no ²H. Where water or a CH₃, NH₃ or NH₄ group turns, a measured coupling is an average, and can be far smaller.", "The remaining notes are on the crystal's structure and ground state.", "The gap in r²SCAN is typically 20 to 30% too narrow, by our tests."], "caution": "Some of these results are doubtful; see the notes after them.", "values": {"sites": {"Cs": {"Vzz_1e21_V_per_m2": 7.48, "asymmetry": 0.24, "isotope": "133Cs", "quadrupole_coupling_size_MHz": 0.62, "highest_NQR_line_MHz": 0.132}, "H1": {"Vzz_1e21_V_per_m2": 2.34, "asymmetry": 0.1, "isotope": "2H", "quadrupole_coupling_size_MHz": 0.162, "highest_NQR_line_MHz": 0.125}, "H2": {"Vzz_1e21_V_per_m2": 1.41, "asymmetry": 0.0, "isotope": "2H", "quadrupole_coupling_size_MHz": 0.097, "highest_NQR_line_MHz": 0.073}, "H3": {"Vzz_1e21_V_per_m2": 2.33, "asymmetry": 0.15, "isotope": "2H", "quadrupole_coupling_size_MHz": 0.161, "highest_NQR_line_MHz": 0.127}, "P": {"Vzz_1e21_V_per_m2": -2.8, "asymmetry": 0.95}, "O1": {"Vzz_1e21_V_per_m2": 8.65, "asymmetry": 0.25, "Vzz_axis": "towards a neighbouring P", "isotope": "17O", "quadrupole_coupling_size_MHz": 5.35, "highest_NQR_line_MHz": 1.59}, "O2": {"Vzz_1e21_V_per_m2": 11.5, "asymmetry": 0.7, "Vzz_axis": "at 34° to the line to its nearest atom, an H", "isotope": "17O", "quadrupole_coupling_size_MHz": 7.09, "highest_NQR_line_MHz": 1.97}, "O3": {"Vzz_1e21_V_per_m2": 11.2, "asymmetry": 0.79, "Vzz_axis": "at 36° to the line to its nearest atom, an H", "isotope": "17O", "quadrupole_coupling_size_MHz": 6.9, "highest_NQR_line_MHz": 1.89}, "O4": {"Vzz_1e21_V_per_m2": 8.45, "asymmetry": 0.4, "Vzz_axis": "towards a neighbouring P", "isotope": "17O", "quadrupole_coupling_size_MHz": 5.23, "highest_NQR_line_MHz": 1.52}, "F": {"Vzz_1e21_V_per_m2": 14.7, "asymmetry": 0.03}}}, "structure": {"cell": {"a": 7.887, "b": 9.505, "c": 14.742}, "sites": [["Cs", "8c", 0.2019, 0.0723, 0.1659], ["H", "8c", 0.0152, 0.6598, 0.9614], ["H", "8c", 0.0545, 0.2003, 0.8012], ["H", "8c", 0.2183, 0.4862, 0.4275], ["P", "8c", 0.1907, 0.2023, 0.4405], ["O", "8c", 0.051, 0.2085, 0.3701], ["O", "8c", 0.1129, 0.1552, 0.534], ["O", "8c", 0.1744, 0.5852, 0.4177], ["O", "8c", 0.2109, 0.6619, 0.9513], ["F", "8c", 0.0497, 0.1354, 0.7453]], "relaxed_in": "r²SCAN", "starting_structure": "a measured one from the Crystallography Open Database"}, "ground_state": {"method": "r²SCAN", "program": "dft", "energy_above_hull_meV_per_atom": 0, "magnetic_order": "none"}, "notes_on_the_results": {"notes": ["By Löwdin's projections, O1's p orbital along the axis of Vzz holds 1.53 electrons, and the two across it 1.77 each on average; O2's p orbital along the axis of Vzz holds 1.47 electrons, and the two across it 1.79 each on average; O3's p orbital along the axis of Vzz holds 1.47 electrons, and the two across it 1.79 each on average. These counts move charge from anions to cations, so they compare only between sites with like neighbours, and to about 0.03 electron. In our tests such counts followed large changes of a gradient, but not always those of about 10%.", "Where the asymmetry is near 1, Vzz's sign and axis say little."]}, "run_times": {"this_property": ["r²SCAN single point with electric field gradients (80 atoms, 36 k-points): 26 s on 16 vCPUs (AMD EPYC).", "r²SCAN single point (80 atoms, 36 k-points): 43 s on 16 vCPUs (AMD EPYC).", "Together these used 18 vCPU-minutes."]}}